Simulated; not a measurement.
{"formula": "HfWCr4", "space_group": "F-43m", "property": "electric field gradients and quadrupole couplings", "method": {"name": "r²SCAN", "program": "dft", "known_error": "In our tests on 74 crystals, 83 quadrupole couplings of various elements lay typically 10% from the measured ones, and within 25% four times in five, though small ones can be far off."}, "notes": ["The gradients are for atoms at rest. Vzz is the tensor's principal value of largest size. A coupling is the size of eQVzz/h, for the isotope's tabulated quadrupole moment Q (Stone, IAEA, INDC(NDS)-0833, 2021).", "Spin–orbit coupling is left out, which can move the gradients at and beside Hf and W. In our tests it moved some heavy elements' by next to nothing, and Bi's in Bi₂Se₃ by over half.", "The remaining notes are on the crystal's structure and ground state.", "r²SCAN puts the magnetic metals Cr, Fe and Co too low in energy beside many of their compounds, so one that has been made can seem unstable, most of all where that element is among its competing phases."], "values": {"sites": {"Hf": {"Vzz_1e21_V_per_m2": 0.0}, "W": {"Vzz_1e21_V_per_m2": 0.0}, "Cr": {"Vzz_1e21_V_per_m2": -2.28, "asymmetry": 0.0, "Vzz_axis": "along ⟨111⟩", "isotope": "53Cr", "quadrupole_coupling_size_MHz": 8.27, "highest_NQR_line_MHz": 4.14}}}, "structure": {"cell": {"a": 6.903}, "sites": [["Hf", "4a", 0, 0, 0], ["W", "4c", 0.25, 0.25, 0.25], ["Cr", "16e", 0.6244, 0.6244, 0.6244]], "relaxed_in": "r²SCAN", "starting_structure": "a calculated one from the Alexandria database"}, "ground_state": {"method": "r²SCAN", "program": "dft", "energy_above_hull_meV_per_atom": 213, "magnetic_order": "none"}, "notes_on_the_results": {"notes": ["Among the atoms of Cr, Vzz lies along 4 different directions.", "By Löwdin's projections, Cr's d orbitals hold 5.23 electrons, and dxy + dx²−y² − (dxz + dyz)/2 − dz² is −0.06, with z along the axis of Vzz. These counts move charge from anions to cations, so they compare only between sites with like neighbours, and to about 0.03 electron. A positive imbalance makes Vzz more positive, but uneven p orbitals, which aren't counted, often outweigh it."]}, "run_times": {"this_property": ["r²SCAN single point with electric field gradients, 2 runs (6 atoms): 17 s (13×13×13 k-mesh) and 28 s (17×17×17 k-mesh) on 4 vCPUs (AMD EPYC).", "r²SCAN single point (6 atoms, 10×10×10 k-mesh): 13 s on 4 vCPUs (AMD EPYC).", "Together these used 3.9 vCPU-minutes."]}}